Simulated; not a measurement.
{"formula": "Mg2GeS4", "space_group": "Pnma", "property": "point defect", "of": {"defect": "interstitial H"}, "method": {"name": "HSE06 supercell at one k-point, with the atoms held where r²SCAN left them after a search in PBEsol, and corrected for its size", "program": "VASP 6.6.1, with our DFT code for the band gap and the permittivities, and pydefect 0.10.1 for the correction", "known_error": "Hydrogen's levels were 0.09 eV from measured ones on average in eight semiconductors, though in wide gaps it came out deep where a shallow state is also seen."}, "notes": ["Charges from +1 to −3 were calculated, in a supercell of 56 atoms whose images lie 9.6 Å apart. There, at one mean-value k-point, away from Γ, VASP relaxed 17 defect structures with PBEsol, and then, with r²SCAN, the best at each charge that the defect held. A relaxation stops, often at its first step in the second functional, once it is predicted to gain under 4 meV more in the first or 8 meV in the second, and that gain is counted. One that runs out of steps may have up to 50 meV left. The size correction (after Kumagai and Oba) uses a static permittivity of 8.8 to 10.0 by axis.", "A charge more negative than −1 would be unusual for this defect, and isn't counted. Its last electrons may be trapped on the host's atoms beside it.", "Only its likeliest places were calculated, so a lower one may have been missed. Only the nearest neighbours are listed, so longer bonds may be left out.", "The remaining notes are on the crystal's structure and ground state.", "The gap in r²SCAN is typically 20 to 30% too narrow, by our tests."], "caution": "Some of these results are doubtful; see the notes after them.", "structure": {"cell": {"a": 12.83, "b": 7.463, "c": 6.024}, "sites": [["Mg", "4a", 0, 0, 0], ["Mg", "4c", 0.2307, 0.25, 0.4957], ["Ge", "4c", 0.4107, 0.25, 0.913], ["S", "4c", 0.0685, 0.25, 0.744], ["S", "4c", 0.4075, 0.25, 0.2763], ["S", "8d", 0.167, 0.5179, 0.2492]], "relaxed_in": "r²SCAN", "starting_structure": "a calculated one from the Materials Project"}, "values": {"host_band_gap_eV": 3.5, "stable_charges": [1, -1], "further_charges_may_be_stable": true, "transition_levels": [{"charges": "+1/-1", "above_valence_band_eV": 2.31, "below_conduction_band_eV": 1.18}]}, "ground_state": {"method": "r²SCAN", "program": "our DFT code", "energy_above_hull_meV_per_atom": 0, "magnetic_order": "none"}, "notes_on_the_results": {"notes": ["VASP then ran HSE06 on five of the defect's structures and on the perfect cell, with the atoms held. Those are the states that were stable in r²SCAN or might become so, and the hybrid hasn't tested any other charge. The valence-band top is the perfect cell's highest level, moved by r²SCAN's step from its k-point to the true top, and the gap of 3.5 eV is HSE06's by our DFT code.", "As the Fermi level rises through the gap, the defect's charge seems to go from +1 to −1, then −3. (+1/−1) lies 2.31 eV above the valence-band top and 1.18 eV below the conduction-band bottom. It takes more than one electron at once (negative U), and there the charge 0 lies 0.28 eV higher. (−1/−3) isn't settled, and came out 3.49 eV above the valence-band top and 0.00 eV below the conduction-band bottom. It takes more than one electron at once (negative U), and there the charge −2 lies 0.32 eV higher.", "Counting from the valence-band top, the study from r²SCAN's energies, in the same gap, has (+1/−1) at 2.29 eV.", "At a charge of +1, it has 1 S at 1.38 Å. At a charge of −1, it has 1 Ge at 1.58 Å. At a charge of −3, it has 1 Ge at 1.57 Å, and one S atom has moved 0.8 Å off its site.", "That near the conduction-band bottom, and at so high a charge, (−1/−3) may not lie in the gap at all, given the error of the correction for the cell's size.", "HSE06 often makes so wide a gap too narrow, by a few tenths of an eV or, in the widest, by over 2 eV, so levels may lie further from one edge or both than is given, and one just inside the true gap may be missed."]}, "run_times": {"this_property": ["Our DFT code, r²SCAN single point (28 atoms, 18 k-points): 12 s on 4 vCPUs (AMD EPYC).", "Our DFT code, HSE06 single point with band energies (28 atoms, 18 k-points, bands at 1 k-point): 98 s on 32 vCPUs (AMD EPYC).", "Our DFT code, r²SCAN single point with band energies (28 atoms, 32 k-points, bands at 4 k-points): 22 s on 4 vCPUs (AMD EPYC).", "Our DFT code, r²SCAN DFPT Γ-point phonons, permittivity and Born charges with their ground state (28 atoms, 36 k-points, further k-points of its own for the field's response): 2.9 min on 16 vCPUs (AMD EPYC).", "pydefect, finite-size charge corrections, 23 runs: 2 to 3 s each on 4 vCPUs (AMD EPYC), summing to 53 s.", "Its runs, timed or not, include those on the perfect crystal, and the semilocal search for the defect's structures."]}}